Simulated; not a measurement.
{"formula": "NiCrTe4", "space_group": "C2/m", "property": "Bader charges", "method": {"name": "r²SCAN+rVV10, with Bader's analysis of the density", "program": "our DFT code", "known_error": "In our tests on over 100 crystals, our DFT code's and VASP's mean charges of an element differed by 0.01 e in the median, and by about 0.3 e at most, in perchlorates, where our DFT code's match a calculation with all the electrons."}, "notes": ["Sites are numbered by element in the order of the structure's list, and are given only where an element's atoms differ by 0.05 e or more.", "A Bader charge is not an oxidation state: in a salt it's usually smaller, and in an alloy it also counts how the atoms share the space.", "Our own script averages the atoms' charges, and gives any maximum of the density on a bond between two like atoms of a non-metal or metalloid to those atoms.", "Electrons between the atoms, as in an electride, count as an atom's unless the density has a maximum there.", "The values leave out spin–orbit coupling.", "The remaining notes are on the crystal's structure and ground state.", "r²SCAN+rVV10 can give a metal moments that are too large, or that the real one lacks, and can choose the wrong order."], "structure": {"cell": {"a": 13.223, "b": 3.857, "c": 6.712, "beta": 119.64}, "sites": [["Ni", "2a", 0, 0, 0], ["Cr", "2d", 0, 0.5, 0.5], ["Te", "4i", 0.1248, 0, 0.7967], ["Te", "4i", 0.381, 0, 0.7281]], "relaxed_in": "r²SCAN+rVV10", "starting_structure": "a calculated one, made by putting other elements into a structure from the Materials Project or the Crystallography Open Database and relaxing it with the learned potential PET-OMat"}, "values": {"mean_charges_e": {"Ni": 0.12, "Cr": 0.92, "Te": -0.26}, "charges_of_unlike_sites_e": {"Te1": -0.33, "Te2": -0.19}, "mean_basin_volumes_Å3": {"Ni": 12.6, "Cr": 11.8, "Te": 31.1}}, "ground_state": {"method": "r²SCAN+rVV10", "program": "our DFT code", "energy_above_hull_meV_per_atom": 37, "magnetic_order": "antiferromagnetic"}, "run_times": {"this_property": ["Our DFT code, r²SCAN+rVV10 single point with Bader charges (12 atoms, 400 k-points, spin-polarised): 55 s on 16 vCPUs (AMD EPYC)."]}}